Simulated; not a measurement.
{"formula": "CoTiO3", "space_group": "R-3", "property": "the optical frequencies, with the atoms that move in each", "method": {"name": "lattice dynamics at Γ, starting from the crystal as relaxed in PBE+U (U = 3.32 eV on Co)", "program": "our DFT code", "run_in": "PBE+U", "as_run": ["Our DFT code calculated the vibrations at Γ by perturbation theory in PBE+U, for the relaxed crystal, in its magnetic order."], "in_general": "The harmonic frequencies at the zone centre of the primitive cell are calculated in the ground state's own method and magnetic order, for a metal or an insulator. They leave out the longitudinal shift, anharmonicity and the rest of the zone, so they can't show that a crystal is stable. Against 15 or more crystals' measurements, r²SCAN's and HSE06's highest frequency was typically 2 or 3% off, more if soft. Our DFT code gives the force constants, or VASP the forces on displaced atoms, from which our own scripts take them. The scripts impose the crystal's symmetry and the acoustic sum rule, and find the modes."}, "notes": ["Our DFT code calculated the vibrations at Γ by perturbation theory in PBE+U, for the relaxed crystal, in its magnetic order."], "structure": {"cell": {"a": 5.112, "c": 14.073}, "sites": [["Co", "6c", 0, 0, 0.1436], ["Ti", "6c", 0, 0, 0.3555], ["O", "18f", 0.0164, 0.371, 0.921]], "relaxed_in": "PBE+U (U = 3.32 eV on Co)", "starting_structure": "a measured one from the Crystallography Open Database"}, "values": {"lowest_optical_vibration_at_Γ_in_cm⁻¹": 150, "highest_vibration_at_Γ_without_the_longitudinal_shift_in_cm⁻¹": 667}, "notes_on_the_results": {"notes": ["Optical vibrations at Γ in cm⁻¹, each with the element that has the largest share of its kinetic energy: 150 (90% Co), 197 (×2, 88% Co), 210 (52% Co), 211 (×2, 43% Co), 228 (89% Ti), 254 (×2, 93% O), 271 (×2, 70% O), 304 (×2, 48% Ti), 363 (100% O), 364 (58% O), 391 (×2, 93% O), 440 (×2, 67% O), 443 (99% O), 461 (72% O), 487 (×2, 86% O), 576 (×2, 86% O), 653 (95% O), 667 (98% O). In a polar crystal these are the transverse frequencies.", "Each element's frequency in cm⁻¹, if one of its atoms moved in every primitive cell, all in step, with the other atoms held, as a root mean square over sites and directions: Co 195, Ti 321 and O 426. The root mean square of all the frequencies at Γ, with the three acoustic ones as zero, is 371 cm⁻¹."]}, "run_times": {"this_calculation": ["Our DFT code, PBE+U DFPT Γ-point phonons with their ground state (20 atoms, 81 k-points, spin-polarised): 39 min on 16 vCPUs (Intel Xeon)."]}}